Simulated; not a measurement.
{"film": "RuAl", "face": "RuAl(110)", "precursor": "Ru(C6H6)(chd)", "co_reactants": ["Al(CH3)3"], "abbreviations": {"chd": "1,3-cyclohexadiene, C6H8", "C6H6": "benzene, C6H6"}, "about": "A calculated cycle of thermal atomic layer deposition (ALD), in growth on one face of the film itself, so it says nothing of nucleation on another material. Its values are calculated, and use a measurement only where they say so. The precursor and the process may never have been tried, and volatility wasn't calculated. * marks an adsorbed species, (g) a gas and (s) a solid. Formulas show which atoms are joined, and no multiple bonds.", "caveat": "In rev-vdW-DF2's tests of this slab with Cl, CO and an adatom, a finer k-mesh than the energies' moved an energy of adsorption by up to 0.007 eV (0.4%), a wider cell (where the site was the same) by 0.01 eV (0.6%), and more held layers by 0.05 eV (2.7%), where the percentages are of those energies' mean size. The clean slab has no moment in rev-vdW-DF2, but r²SCAN+rVV10 has a magnetic state that is 1 meV an atom lower, which isn't used.", "series": ["Thermal ALD on RuAl(110) with Al(CH3)3, in which the metal's precursor changes", "Thermal ALD on RuAl(110) from Ru(C6H6)(chd), in which the co-reactant changes", "Thermal ALD from Ru(C6H6)(chd) and Al(CH3)3, in which the film or its face changes"], "conditions": "Ru(C6H6)(chd) at 10 Pa for 2 s, then Al(CH3)3 at 100 Pa for 10 s, each followed by 5 s in vacuum. Single Al(CH3)3 units are in equilibrium with larger molecules, which are taken to land as such units with no barrier.", "method": {"slab": "The slab was cut from the crystal at rev-vdW-DF2's lattice (a = 2.993 Å), and is 6.3 Å thick, with its lowest 50% of atoms held and Al and Ru outermost. In rev-vdW-DF2 its surface energy is 42% above that of the lowest face that was tried, (100), at chemical potentials midway between those of the film's equilibria with its two neighbouring solids.", "dft": "Plane-wave PAW DFT in our DFT code. Each adsorbed fragment and each step was calculated alone on a slab about 11 to 14 Å wide. Learned potentials proposed poses and paths, and rev-vdW-DF2 gave the structures and the adsorbates' harmonic vibrations. r²SCAN+rVV10, optB88-vdW and RPBE are single points on those. optB88-vdW is close kin to rev-vdW-DF2, so their agreement shows little. RPBE has no dispersion, and can leave a molecule unbound on those structures, which acts as a false barrier to its landing, so its kinetics means little for bulky precursors.", "network": "The steps were listed by rule: the loss of each ligand, the scissions of small fragments, chosen transfers of H and of ligands, and the ways to volatile products. A step outside that list may be faster. A metal complex or silane that any of our cycles doses is taken only in the pose in which it lands, even where a step makes it on the face. Some have a form that is lower by 0.2 to about 2 eV, so such a step can be far too slow. A larger ligand breaks down only by the one or two routes that a rough search with the learned potential PET-MAD found easiest, and takes H in one order. That choice matters: for one Ru precursor, adding other cycles' carbon fragments cut the growth 7 to 600 times, and the precursor's own deposition thousands of times. The co-reactant by itself runs on all this cycle's steps, which depend on the precursor's ligands, so its own deposit, and whether growth counts as self-limited, can differ greatly between cycles on one face.", "rates": "Harmonic transition-state theory, on the adsorbates' own modes less a saddle's lowest, with those under 50 cm⁻¹ raised to that, and ideal gases with their full entropy. There's no tunnelling, and equivalent paths count once. Diffusion and a molecule's landing in its adsorbed state are assumed to have no barrier. An atom joins or leaves a solid, with no barrier, as a bare adatom. On a flat face a lone one usually lies well above the solid, so the last ligand may leave more easily at a real step or island. A metal atom can also do so with one of the face's O, as at a kink, and in a further run with one halogen. Either can give etching, which may or may not be real. Where DFT's layers of a compound film's own elements, or of Al or Zn, gather into islands, atoms also pass straight between those and the solids, which can speed etching as well as growth, though a step's values are a lone adatom's. Other atoms first have to leave theirs.", "simulation": "Our own mean-field rate equations, with 15 sites a nm² and nothing fitted to measurements, ran from the clean face for up to 100 cycles. Residues can go on building up for thousands, so even a growth that isn't marked as still changing may later fall, or stop. By-products never return, one with a metal, Si or B but no C or H leaves no faster than its vapour pressure in that functional allows (where it isn't also a reactant, and the calculated solids and 100 Pa of O2 can make it up; RPBE's is often many powers of ten above the others', and can give false etching), and the face keeps its structure. In a cycle, residues stay on top and block the face, and a solid that their chemical potentials favour is only noted. The precursor was also run by itself, on the steps that all its cycles on this face share, and once more with its metal's carbides, nitrides, oxides and phosphides free to grow and one atomic layer of the film within reach. Any carbon of its own can also become graphite, with no barrier, in a third such run, and in no other. In those three its own O, and its N except on a nitride, are crowded as its other fragments are. No other solid has a surface of its own, so the model can miss the growth of an oxide that ends a real window. The cycles ended sooner only where they repeated exactly, or were very slow to integrate. Any others are marked as still changing if their deposit varied by over 5% plus 0.005 atoms a nm² in the last 30, unless they swing. A swing's mean can depend on the time steps. The metal and each calculated compound of the film's two elements can grow, with no barrier to nucleation or to mixing, though a bare metal atom reaches a compound only through its pure solid, and one atomic layer of the earlier film can react in each cycle, or in the whole of a reactant's run by itself. Many windows rest on that depth. Bare foreign adatoms that are under 1e-20 a site name no solid, unless the face also holds islands of them, or bare carbon chains.", "crowding": "A fragment's binding weakens as in DFT's layers of it, or of one with the same two or more atoms other than H, and steeply beyond the densest, which a small cell can make too sharp for a large ligand. Any other, and NH3, is raised by the layer's spreading pressure times its van der Waals footprint, and if it's volatile by at most its binding. Any attraction in DFT's layers is left out, unless single atoms gather into islands. A gas with a calculated vapour pressure counts as volatile above 1e-4 Pa, a sharp switch that can itself start or stop the growth. Only this cycle's own layers lend their curves, so another cycle on this face may crowd the same fragment differently. A molecule that may lie on top of the layer takes almost no room, so one that evaporates slowly can pile up past a layer. A metal complex's saddle is raised as its reactants are, and any other by the mean of its two sides. There are no hydrogen bonds between unlike species, so NH3 and H2O are hindered too much. In 5678 of our rev-vdW-DF2 calculations of a fragment or a saddle in a layer of another, made after this rule was chosen, the mean rise was 0.52 eV, and 0.80 eV by this rule, whose mean error was 0.50 eV (77% of the rises' mean size). 40% of those layers were of O, CO, Cl or F, and 75% on pure metals. A full layer can jam, since a step's products need their whole size in it, which can give a false lack of growth. Growth can be very sensitive to those sizes: making one residue 7% smaller cut one cycle's a hundredfold, and giving fragments that differ only in H their own sizes, in place of one, moved some onsets by over 200 K, in several functionals alike. The model also assumes that H crowds only H, that bare metal atoms crowd only each other, that a co-reactant's own O, N, halogen, Si, B, Al or Zn species crowd only each other (but for O beside a halide or oxide precursor), and that all the rest crowd each other. In DFT's layers those groups do crowd each other. The assumption stands in for a real layer's defects and for reactions on top of it, so the groups' amounts can add up to more than a real face holds. One further run has a single group. Where a layer was calculated in two cells, and its lone fragment binds more strongly in the wider one than in the narrower, that gain is left out, as is any smaller repulsion."}, "checks_against_measurements": ["This model missed our pass mark against published processes (70% of each outcome right, and temperatures within 50 K, better than guessing their median and 75% in order). So did an earlier version, whose cases guided its changes. It ran at its own doses, on flat faces, and is fitted to no case, but wasn't built blind to any. Growth counted, self-limited or not, at any temperature that the paper tried, unless one foreign solid stayed favoured. The figures are rev-vdW-DF2's. Its new cases are too few for a pass. Of 6 processes that grew the metal, it grew it in 3, but all of those are just old cases with one more dose. In 6 that grew an oxide or a nitride, it grew no metal, but nothing else either. For 7 precursors, its temperatures of decomposition were a mean 219 K from the published ones (42% of the absolute temperature; +162 K with its sign), or 120 K (23%; +40 K) if their carbon can become graphite, against 85 K for guessing their median. Many of the published ones are only upper bounds, and one is disputed. On the old cases, which are no test of the changes, it grew the metal in 19 of the 24 that did (RPBE in 4, and rev-vdW-DF2 in 2 if every adsorbate crowds every other), and wrongly in 3 of the 11 that didn't. It was off by 78 K (16%; +58 K) in 18 lowest reported temperatures of growth, against 47 K for guessing, and by 267 K (50%; +255 K) in 8 of decomposition, or 126 K (24%; +37 K) with graphite, against 86 K. Temperatures outside 50 to 650 °C count as those ends, and without graphite 9 of the 15 precursors didn't decompose below 650 °C. Most of the processes that grew the metal burn the ligands of Ru, Rh or Ir, and none confirms the model's growth from a chloride, or of a silicide or an aluminide.", "The model also missed our pass mark on published processes for Co, Cu, Ni, Pt, W and four nitrides, with no silicide or aluminide among them. They were listed beforehand, but the model was then changed after runs on closely related cycles, and a few weren't calculated. In rev-vdW-DF2 it grew the metal in 13 of 15 that did (7 if every adsorbate crowds every other, and 4 in RPBE), though two of those were only a Cu precursor's own decomposition. The count stayed at 13 until more of nitrogen's steps were added, which made it 14, but that came after these results had been seen, so the gain is no test. It grew the metal in just 2 of 12 more that had been set aside as poorer tests. It grew a conducting nitride in 2 of 10 that did, and only from 450 °C. Of 28 that gave an oxide, another nitride or nothing, it wrongly grew the conductor in 11 (4 with that crowding), and nothing in 14. With O₂ or O₃ as the only co-reactant, all 12 processes of Co, Cu, Ni and W really gave oxides, but it gave the metal in 7. It was off by a mean 122 K (23% of the absolute temperature; +89 K with its sign) in 11 lowest reported temperatures of growth, most of all on the nitrides, against 79 K for guessing their median. In 11 temperatures of decomposition, many only bounds and none on Cu or Ni, it was off by 264 K (51%; +264 K), or 135 K (26%; +84 K) with graphite, against 66 K. Those figures count as 650 °C the 2 that didn't grow below that, and the 7 that didn't decompose (1 with graphite).", "Against the tabulated enthalpies of 26 whole reactions of 12 precursors (halides, carbonyls and RuO₄), for each molecule of precursor, the mean absolute error was 1.57 eV (47% of the mean size) in rev-vdW-DF2, 1.59 (47%) in r²SCAN+rVV10, 1.94 (57%) in optB88-vdW and 1.76 (52%) in RPBE. Every one was too far uphill in every method, so the methods' spread doesn't show this error. VASP repeated three of them in all but RPBE, and was a further 0.05 to 0.36 eV uphill (2% to 13% of the error). In rev-vdW-DF2, 93 differences between them of over 0.3 eV (5.1 on average) were 15% off, and 95% had the right sign. So rev-vdW-DF2 missed our pass mark (0.5 eV and 15%). For 3 that burn two precursors' ligands, the mean absolute error was 5.53 eV (8.9% of the mean size) in rev-vdW-DF2, 4.46 (7.1%) in r²SCAN+rVV10, 5.67 (9.1%) in optB88-vdW and 4.88 (7.8%) in RPBE. So rev-vdW-DF2 missed our pass mark (the same).", "Against 15 barriers of small molecules on Ru, Rh, Ir and NiAl, derived from measurements (three are those of functionals that match molecular beams, one of them RPBE), the mean absolute error was 0.41 eV (46% of the mean size) in rev-vdW-DF2, 0.50 (55%) in r²SCAN+rVV10, 0.35 (39%) in optB88-vdW and 0.16 (18%) in RPBE. On average rev-vdW-DF2 put the 7 from the gas 0.56 eV (77%) too low, the 5 splittings on the surface 0.29 eV (31%) too low and the 3 recombinations 0.28 eV (22%) too high. In rev-vdW-DF2, 29 differences between them of over 0.2 eV (0.87 on average) were 58% off, and 86% had the right sign. So rev-vdW-DF2 missed our pass mark (0.2 eV and 25%, with differences under 50% off and 85% right in sign). RPBE met it. Trends between faces are barely tested. No measured case had a halogen, a precursor or a large ligand, or was on Mo or a silicide.", "Against 9 binding energies of H, O and small molecules on Ru, Rh and Ir, derived from measurements, the mean absolute error was 0.33 eV (29% of the mean size) in rev-vdW-DF2, 0.49 (43%) in r²SCAN+rVV10, 0.33 (29%) in optB88-vdW and 0.29 (25%) in RPBE. In rev-vdW-DF2, all of them were too strong. RPBE's error is mostly that of NH₃ and two alkanes, which it binds too weakly or not at all. In rev-vdW-DF2, 7 differences between them of over 0.2 eV (0.61 on average) were 25% off, and 100% had the right sign. So rev-vdW-DF2 missed our pass mark (0.2 eV and 25%, with differences under 50% off and 85% right in sign). Trends between faces are barely tested. No measured case had a halogen, a precursor or a large ligand, or was on Mo or a compound."], "this_network": {"fragments": 53, "steps": {"with a saddle": 63, "with no saddle on their lowest proposed path": 2, "with an estimated top": 3}, "layers": 11}, "how_steps_are_given": "Each functional's list is the reaction energy and the barrier (electronic, in eV), and log10 of the rate constant per second at 200, 300 and 400 °C. All are for the bare face, and count from reactants that lie apart, so crowding changes them. A rate is the constant times each reactant's coverage, and a landing's is for one site at its dose's pressure. The bonds and the prefactor are rev-vdW-DF2's, and the prefactor goes with the electronic barrier at 300 °C. The lists of fastest steps rank only scissions, chosen transfers and desorption, and not additions or most other reverse steps, which may be faster.", "cycle": {"simulation": "rev-vdW-DF2's at 400 °C", "outcome": "no growth of RuAl, with solid C favoured", "route": "A closed route for one unit of film, which doesn't run at any useful rate. It's pieced together from the commonest steps in any of that simulation's cycles, with a preference for taking up a co-reactant and for ordinary by-products. It builds more of a large ligand than it takes up, by running that ligand's breakdown backwards. That is unlikely to be real, as the listed steps can make few other large molecules.", "net": {"reaction": "Ru(C6H6)(chd)(g) + Al(CH3)3(g) → RuAl(s) + 37/18 C6H6(g) + 8/3 CH4(g)", "electronic energy, and free energy at 200, 300 and 400 °C with each gas at 1 bar, in eV": {"rev-vdW-DF2": [-3.95, -5.4, -5.69, -5.97], "r²SCAN+rVV10": [-4.06, -5.5, -5.79, -6.08], "optB88-vdW": [-3.95, -5.39, -5.68, -5.97], "RPBE": [-4.32, -5.76, -6.05, -6.34]}, "agreement": "The functionals agree on the sign at 300 °C, where they differ by up to 0.37 eV, or 6% of its mean size.", "by_other_methods": {"about": "Enthalpy at 298 K, partly from measurement. The gases and the solid's free atoms are in each method, in Gaussians, with rev-vdW-DF2's vibrations. The atoms condense by their elements' measured enthalpies of sublimation (CRC Handbook, 2000), and a compound forms from its elements in rev-vdW-DF2. It has no spin–orbit coupling, whose lowering of a heavy atom would put deposition further downhill. No rate or simulation uses it. Against the tabulated enthalpies of 12 reductions of gaseous halides and oxides by H₂, the mean absolute error was 0.46 eV (20% of the mean size) in ωB97M-V, 0.55 (23%) in ωB97M(2) and 0.35 (15%) in CCSD(T). So ωB97M-V missed our pass mark (0.5 eV and 15%). On the 26 reactions by which the slabs' methods were checked, the mean absolute error was 0.72 eV (21% of the mean size) in ωB97M-V, 0.85 (25%) in ωB97M(2) and 0.32 (9.4%) in CCSD(T). On the 3 that burn ligands, the mean absolute error was 1.68 eV (2.7% of the mean size) in ωB97M-V, 1.68 (2.7%) in ωB97M(2) and 0.32 (2.1%) in CCSD(T) (on the 1 that gave a value). No scored case had Rh or Ir.", "enthalpy_at_25_°C_eV": {"CCSD(T)": -3.52, "ωB97M-V": -4.02, "ωB97M(2)": -3.13}}}, "doses": [{"dose": "Ru(C6H6)(chd)", "sum": "Ru(C6H6)(chd)(g) + 28/15 CCHCHCC* → Ru(s) + 37/18 C6H6(g) + 9/5 CCHCHCHC*", "steps": [{"step": "Ru(C6H6)(chd)(g) → Ru(C6H6)(chd)*", "rev-vdW-DF2": [-1.12, 0.0, 3.7, 3.7, 3.6], "r²SCAN+rVV10": [-1.27, 0.0, 3.7, 3.7, 3.6], "optB88-vdW": [-1.08, 0.0, 3.7, 3.7, 3.6], "RPBE": [0.39, 0.39, -5.3, -4.4, -3.7]}, {"step": "Ru(C6H6)(chd)* → Ru(cyclo[CCHCHCHCHCH])(chd)* + H*", "rev-vdW-DF2": [-2.45, 0.26, 11.3, 11.4, 11.6], "r²SCAN+rVV10": [-2.77, 0.2, 12.0, 12.0, 12.1], "optB88-vdW": [-2.34, 0.26, 11.3, 11.5, 11.6], "RPBE": [-1.54, 0.43, 9.5, 10.0, 10.3], "bonds_at_the_saddle": "C–H 1.53 Å", "log10_prefactor": 13.8}, {"step": "Ru(cyclo[CCHCHCHCHCH])(chd)* → Ru(chd)* + cyclo[CCHCHCHCHCH]*", "rev-vdW-DF2": [0.4, -0.8, 1.6, 3.3], "r²SCAN+rVV10": [0.39, 1.37, -1.5, 1.0, 2.8], "optB88-vdW": [0.45, 1.29, -0.7, 1.7, 3.4], "RPBE": [0.32, 1.21, 0.2, 2.4, 4.0], "bonds_at_the_saddle": "Ru–C 3.21 Å", "log10_prefactor": 13.1}, {"step": "Ru(chd)* → Ru(cyclo[CH2CHCHCHCHCH])* + H*", "rev-vdW-DF2": [-0.61, 9.7, 10.3, 10.7], "r²SCAN+rVV10": [-0.76, 0.4, 9.8, 10.4, 10.7], "optB88-vdW": [-0.44, 0.5, 8.8, 9.5, 10.1], "RPBE": [-0.02, 0.42, 9.6, 10.2, 10.6], "bonds_at_the_saddle": "C–H 1.48 Å", "log10_prefactor": 13.9}, {"step": "Ru(cyclo[CH2CHCHCHCHCH])* → Ru* + cyclo[CH2CHCHCHCHCH]*", "note": "Its top is the highest of several saddles. In DFT further bonds parted beyond its top.", "rev-vdW-DF2": [0.38, 1.27, 0.8, 3.0, 4.5], "r²SCAN+rVV10": [0.4, 2.7, 4.3], "optB88-vdW": [0.38, 0.5, 2.7, 4.3], "RPBE": [0.34, 1.34, 0.0, 2.3, 4.0], "bonds_at_the_saddle": "Ru–C 2.59 Å", "log10_prefactor": 14.1}, {"step": "cyclo[CH2CHCHCHCHCH]* → C6H6* + H*", "rev-vdW-DF2": [-0.47, 0.63, 8.2, 9.1, 9.8], "r²SCAN+rVV10": [-0.67, 0.65, 8.0, 8.9, 9.6], "optB88-vdW": [-0.39, 0.67, 7.7, 8.7, 9.4], "RPBE": [-0.36, 0.72, 7.2, 8.3, 9.1], "bonds_at_the_saddle": "C–H 1.56 Å", "log10_prefactor": 14.6}, {"step": "CCHCHCC* + H* → CCHCHCHC*", "times": "9/5", "rev-vdW-DF2": [-0.33, 0.96, 3.2, 5.0, 6.3], "r²SCAN+rVV10": [-0.19, 0.99, 2.9, 4.7, 6.0], "optB88-vdW": [-0.42, 1.0, 2.8, 4.6, 6.0], "RPBE": [-0.56, 0.94, 3.4, 5.2, 6.4], "bonds_at_the_saddle": "C–H 1.53 Å", "log10_prefactor": 13.4}, {"step": "CCHCHCC* → CCHCHC* + C*", "times": "1/15", "rev-vdW-DF2": [-0.14, 1.22, 0.3, 2.6, 4.1], "r²SCAN+rVV10": [-0.25, 1.09, 1.7, 3.7, 5.1], "optB88-vdW": [-0.09, 1.31, -0.6, 1.8, 3.5], "RPBE": [-0.17, 1.28, -0.3, 2.0, 3.7], "bonds_at_the_saddle": "C–C 2.06 Å", "log10_prefactor": 13.3}, {"step": "CCHCHC* → 2 CHC*", "times": "0.01111", "rev-vdW-DF2": [0.33, 1.13, 2.0, 4.0, 5.4], "r²SCAN+rVV10": [0.19, 1.11, 2.2, 4.2, 5.6], "optB88-vdW": [0.37, 1.22, 1.1, 3.2, 4.8], "RPBE": [0.55, 1.21, 1.1, 3.3, 4.8], "bonds_at_the_saddle": "C–C 2.16 Å", "log10_prefactor": 13.9}, {"step": "2 C* → C2*", "times": "0.03333", "rev-vdW-DF2": [0.73, 1.85, -7.6, -4.2, -1.8], "r²SCAN+rVV10": [0.88, 2.01, -9.4, -5.6, -3.0], "optB88-vdW": [0.63, 1.83, -7.5, -4.1, -1.7], "RPBE": [0.8, 2.12, -10.5, -6.5, -3.8], "bonds_at_the_saddle": "C–C 1.94 Å", "log10_prefactor": 12.0}, {"step": "C2* + H* → CHC*", "times": "0.03333", "rev-vdW-DF2": [-0.3, 0.9, 4.0, 5.7, 6.9], "r²SCAN+rVV10": [-0.21, 0.99, 3.1, 4.9, 6.2], "optB88-vdW": [-0.31, 0.93, 3.7, 5.5, 6.7], "RPBE": [-0.38, 0.82, 4.9, 6.4, 7.5], "bonds_at_the_saddle": "C–H 1.50 Å", "log10_prefactor": 13.6}, {"step": "CCHCHC* + CHC* → CCHCHCCHC*", "times": "1/18", "rev-vdW-DF2": [0.06, 1.21, 0.4, 2.6, 4.2], "r²SCAN+rVV10": [0.1, 1.34, -1.0, 1.5, 3.3], "optB88-vdW": [0.1, 1.22, 0.3, 2.6, 4.2], "RPBE": [0.12, 1.19, 0.6, 2.8, 4.4], "bonds_at_the_saddle": "C–C 1.95 Å", "log10_prefactor": 13.3}, {"step": "CCHCHCCHC* + H* → CCHCHCHCHC*", "times": "1/18", "rev-vdW-DF2": [-0.08, 0.66, 6.2, 7.5, 8.3], "r²SCAN+rVV10": [-0.05, 0.8, 4.7, 6.2, 7.3], "optB88-vdW": [-0.08, 0.61, 6.7, 7.9, 8.7], "RPBE": [-0.22, 0.62, 6.6, 7.8, 8.6], "bonds_at_the_saddle": "C–H 1.59 Å", "log10_prefactor": 13.2}, {"step": "CCHCHCHCHC* + H* → CHCHCHCHCHC*", "times": "1/18", "rev-vdW-DF2": [0.31, 0.74, 5.5, 6.9, 7.8], "r²SCAN+rVV10": [0.45, 0.83, 4.6, 6.1, 7.2], "optB88-vdW": [0.24, 0.75, 5.4, 6.8, 7.8], "RPBE": [0.28, 0.73, 5.6, 7.0, 7.9], "bonds_at_the_saddle": "C–H 1.46 Å", "log10_prefactor": 13.4}, {"step": "CHCHCHCHCHC* → cyclo[CCHCHCHCHCH]*", "times": "1/18", "rev-vdW-DF2": [0.06, 0.64, 6.2, 7.4, 8.2], "r²SCAN+rVV10": [0.21, 0.69, 5.7, 6.9, 7.8], "optB88-vdW": [0.02, 0.62, 6.4, 7.5, 8.3], "RPBE": [0.17, 0.73, 5.2, 6.5, 7.5], "bonds_at_the_saddle": "C–C 2.13 Å", "log10_prefactor": 13.0}, {"step": "cyclo[CCHCHCHCHCH]* + H* → C6H6*", "times": "19/18", "rev-vdW-DF2": [-0.11, 0.54, 7.5, 8.5, 9.2], "r²SCAN+rVV10": [-0.06, 0.65, 6.4, 7.6, 8.4], "optB88-vdW": [-0.19, 0.55, 7.4, 8.5, 9.2], "RPBE": [-0.29, 0.56, 7.3, 8.4, 9.1], "bonds_at_the_saddle": "C–H 1.68 Å", "log10_prefactor": 13.3}, {"step": "C6H6* → C6H6(g)", "times": "37/18", "rev-vdW-DF2": [1.59, 1.59, 0.5, 3.4, 5.4], "r²SCAN+rVV10": [1.92, 1.92, -3.0, 0.5, 3.0], "optB88-vdW": [1.35, 1.35, 3.1, 5.5, 7.2], "RPBE": [0.09, 0.09, 13.0, 13.1, 13.1], "log10_prefactor": 17.4}, {"step": "Ru* → Ru(s)", "reaction_energy_eV": {"rev-vdW-DF2": -1.53, "r²SCAN+rVV10": -1.58, "optB88-vdW": -1.46, "RPBE": -1.42}}]}, {"dose": "Al(CH3)3", "sum": "Ru(s) + Al(CH3)3(g) + 9/5 CCHCHCHC* → RuAl(s) + 28/15 CCHCHCC* + 8/3 CH4(g)", "steps": [{"step": "Al(CH3)3(g) → Al(CH3)3*", "rev-vdW-DF2": [-1.85, 0.0, 5.0, 4.9, 4.9], "r²SCAN+rVV10": [-2.16, 0.0, 5.0, 4.9, 4.9], "optB88-vdW": [-1.77, 0.0, 5.0, 4.9, 4.9], "RPBE": [-0.73, 0.0, 5.0, 4.9, 4.8]}, {"step": "Al(CH3)3* → Al(CH3)2* + CH3*", "note": "In DFT further bonds parted beyond its top.", "rev-vdW-DF2": [-0.37, 0.09, 11.5, 11.6, 11.7], "r²SCAN+rVV10": [0.11, 11.2, 11.4, 11.5], "optB88-vdW": [-0.26, 0.11, 11.2, 11.4, 11.5], "RPBE": [-0.27, 0.11, 11.2, 11.4, 11.5], "bonds_at_the_saddle": "Al–C 2.38 Å", "log10_prefactor": 12.4}, {"step": "CCHCHCHC* → CCHCHCC* + H*", "times": "9/5", "rev-vdW-DF2": [0.33, 1.29, 1.2, 3.3, 4.8], "r²SCAN+rVV10": [0.19, 1.18, 2.3, 4.2, 5.6], "optB88-vdW": [0.42, 1.42, -0.3, 2.1, 3.8], "RPBE": [0.56, 1.5, -1.1, 1.4, 3.2], "bonds_at_the_saddle": "C–H 1.53 Å", "log10_prefactor": 14.6}, {"step": "Al(CH3)2* → Al(CH3)* + CH3*", "note": "Its lowest proposed path had no saddle. Any further barrier is the height of a pose on that path over the lowest one.", "rev-vdW-DF2": [-0.22, 0.0, 12.2, 12.2, 12.2], "r²SCAN+rVV10": [-0.26, 0.0, 12.2, 12.2, 12.2], "optB88-vdW": [-0.15, 0.0, 12.2, 12.2, 12.2], "RPBE": [-0.13, 0.0, 12.2, 12.2, 12.2], "log10_prefactor": 12.2}, {"step": "CH3* → CH2* + H*", "times": "1/3", "rev-vdW-DF2": [-0.27, 0.3, 10.8, 11.2, 11.5], "r²SCAN+rVV10": [-0.37, 0.31, 10.6, 11.1, 11.4], "optB88-vdW": [-0.24, 0.33, 10.4, 10.9, 11.2], "RPBE": [-0.24, 0.32, 10.6, 11.1, 11.4], "bonds_at_the_saddle": "C–H 1.59 Å", "log10_prefactor": 13.8}, {"step": "CH2* → CH* + H*", "times": "1/3", "rev-vdW-DF2": [-0.67, 0.2, 11.9, 12.1, 12.3], "r²SCAN+rVV10": [-0.82, 0.18, 12.1, 12.3, 12.4], "optB88-vdW": [-0.6, 0.26, 11.2, 11.5, 11.8], "RPBE": [-0.61, 0.24, 11.5, 11.7, 12.0], "bonds_at_the_saddle": "C–H 1.40 Å", "log10_prefactor": 13.9}, {"step": "CH* → C* + H*", "times": "1/15", "rev-vdW-DF2": [-0.02, 0.95, 4.3, 5.9, 7.0], "r²SCAN+rVV10": [-0.11, 0.96, 4.2, 5.8, 6.9], "optB88-vdW": [0.02, 1.0, 3.8, 5.5, 6.6], "RPBE": [0.03, 1.01, 3.7, 5.4, 6.6], "bonds_at_the_saddle": "C–H 1.61 Å", "log10_prefactor": 14.3}, {"step": "2 CH* → C2H2*", "times": "2/15", "rev-vdW-DF2": [0.08, 1.38, -2.6, 0.0, 1.8], "r²SCAN+rVV10": [0.22, 1.51, -4.0, -1.2, 0.8], "optB88-vdW": [0.03, 1.34, -2.1, 0.4, 2.2], "RPBE": [0.1, 1.41, -2.9, -0.3, 1.6], "bonds_at_the_saddle": "C–C 2.08 Å", "log10_prefactor": 12.1}, {"step": "C2H2* → CHC* + H*", "times": "2/15", "rev-vdW-DF2": [0.31, 1.27, 2.0, 4.1, 5.7], "r²SCAN+rVV10": [0.24, 1.32, 1.4, 3.6, 5.2], "optB88-vdW": [0.33, 1.31, 1.5, 3.7, 5.3], "RPBE": [0.37, 1.26, 2.1, 4.2, 5.7], "bonds_at_the_saddle": "C–H 1.53 Å", "log10_prefactor": 15.3}, {"step": "Al(CH3)* + H* → Al* + CH4*", "rev-vdW-DF2": [0.52, 1.7, -5.3, -2.1, 0.1], "r²SCAN+rVV10": [0.7, 1.89, -7.4, -3.8, -1.4], "optB88-vdW": [0.47, 1.75, -5.9, -2.6, -0.3], "RPBE": [0.62, 1.94, -7.9, -4.3, -1.8], "bonds_at_the_saddle": "Al–C 2.71 Å, C–H 1.50 Å", "log10_prefactor": 12.8}, {"step": "2 CHC* → CCHCHC*", "times": "1/15", "rev-vdW-DF2": [-0.33, 0.8, 4.9, 6.4, 7.4], "r²SCAN+rVV10": [-0.19, 0.92, 3.7, 5.3, 6.5], "optB88-vdW": [-0.37, 0.85, 4.4, 6.0, 7.1], "RPBE": [-0.55, 0.66, 6.4, 7.6, 8.4], "bonds_at_the_saddle": "C–C 2.16 Å", "log10_prefactor": 13.4}, {"step": "CCHCHC* + C* → CCHCHCC*", "times": "1/15", "rev-vdW-DF2": [0.14, 1.36, -2.0, 0.5, 2.3], "r²SCAN+rVV10": [0.25, 1.35, -1.9, 0.6, 2.4], "optB88-vdW": [0.09, 1.4, -2.5, 0.1, 2.0], "RPBE": [0.17, 1.45, -3.0, -0.3, 1.6], "bonds_at_the_saddle": "C–C 2.06 Å", "log10_prefactor": 12.5}, {"step": "CH3* + H* → CH4*", "times": "5/3", "rev-vdW-DF2": [0.2, 0.79, 5.4, 7.0, 8.2], "r²SCAN+rVV10": [0.37, 0.97, 3.5, 5.5, 6.8], "optB88-vdW": [0.04, 0.73, 6.1, 7.6, 8.7], "RPBE": [-0.13, 0.62, 7.3, 8.6, 9.5], "bonds_at_the_saddle": "C–H 1.55 Å", "log10_prefactor": 14.0}, {"step": "CH4* → CH4(g)", "times": "8/3", "rev-vdW-DF2": [0.2, 0.2, 11.3, 11.5, 11.6], "r²SCAN+rVV10": [0.25, 0.25, 10.7, 11.0, 11.2], "optB88-vdW": [0.22, 0.22, 11.0, 11.3, 11.4], "RPBE": [-0.13, 0.0, 13.0, 13.1, 13.1], "log10_prefactor": 13.2}, {"step": "Ru(s) + Al* → RuAl(s)", "reaction_energy_eV": {"rev-vdW-DF2": -0.38, "r²SCAN+rVV10": -0.54, "optB88-vdW": -0.37, "RPBE": -0.63}}]}]}, "competing_reactions": {"fastest_steps_of_each_reactant_and_ligand": {"Ru(C6H6)(chd)*": [{"step": "Ru(C6H6)(chd)* → Ru(cyclo[CCHCHCHCHCH])(chd)* + H*", "values": "as above"}, {"step": "Ru(C6H6)(chd)* → Ru(cyclo[CH2CHCHCHCHCH])(C6H6)* + H*", "rev-vdW-DF2": [-1.98, 0.62, 7.5, 8.4, 9.0], "r²SCAN+rVV10": [-2.37, 0.54, 8.3, 9.0, 9.6], "optB88-vdW": [-1.71, 0.59, 7.8, 8.6, 9.2], "RPBE": [-0.72, 0.54, 8.3, 9.0, 9.6], "bonds_at_the_saddle": "C–H 1.65 Å", "log10_prefactor": 13.8}, {"step": "Ru(C6H6)(chd)* → Ru(C6H6)(chd)(g)", "rev-vdW-DF2": [1.12, 1.12, 5.9, 7.9, 9.2], "r²SCAN+rVV10": [1.27, 1.27, 4.3, 6.5, 8.1], "optB88-vdW": [1.08, 1.08, 6.3, 8.1, 9.5], "RPBE": [-0.39, 0.0, 13.0, 13.1, 13.1], "log10_prefactor": 17.7}], "Al(CH3)3*": [{"step": "Al(CH3)3* → Al(CH3)2* + CH3*", "values": "as above"}, {"step": "Al(CH3)3* → Al(CH3)3(g)", "rev-vdW-DF2": [1.85, 1.85, -0.7, 2.6, 4.9], "r²SCAN+rVV10": [2.16, 2.16, -4.0, -0.2, 2.5], "optB88-vdW": [1.77, 1.77, 0.2, 3.3, 5.5], "RPBE": [0.73, 0.73, 11.3, 12.5, 13.1], "log10_prefactor": 18.9}], "chd*": [{"step": "chd* → cyclo[CH2CHCHCHCHCH]* + H*", "rev-vdW-DF2": [-0.49, 0.17, 11.7, 11.9, 12.0], "r²SCAN+rVV10": [-0.67, 0.0, 13.0, 13.1, 13.1], "optB88-vdW": [-0.38, 0.29, 10.4, 10.8, 11.0], "RPBE": [-0.34, 0.29, 10.4, 10.7, 11.0], "bonds_at_the_saddle": "C–H 1.46 Å", "log10_prefactor": 13.3}, {"step": "chd* → chd(g)", "rev-vdW-DF2": [2.12, 2.12, -4.4, -0.5, 2.1], "r²SCAN+rVV10": [2.31, 2.31, -6.4, -2.2, 0.7], "optB88-vdW": [2.0, 2.0, -3.1, 0.5, 3.0], "RPBE": [0.72, 0.72, 10.6, 11.8, 12.7], "log10_prefactor": 18.1}], "C6H6*": [{"step": "C6H6* → cyclo[CCHCHCHCHCH]* + H*", "rev-vdW-DF2": [0.11, 0.65, 8.1, 9.0, 9.6], "r²SCAN+rVV10": [0.06, 0.71, 7.5, 8.5, 9.2], "optB88-vdW": [0.19, 0.74, 7.2, 8.2, 9.0], "RPBE": [0.29, 0.85, 5.9, 7.2, 8.1], "bonds_at_the_saddle": "C–H 1.68 Å", "log10_prefactor": 14.7}, {"step": "C6H6* → C6H6(g)", "values": "as above"}], "CH3*": [{"step": "CH3* → CH2* + H*", "values": "as above"}, {"step": "CH3* → CH3(g)", "rev-vdW-DF2": [2.2, 2.2, -6.2, -2.2, 0.5], "r²SCAN+rVV10": [2.17, 2.17, -5.8, -1.9, 0.8], "optB88-vdW": [2.08, 2.08, -4.8, -1.1, 1.5], "RPBE": [1.58, 1.58, 0.4, 3.2, 5.2], "log10_prefactor": 17.1}]}, "the_precursor_alone": {"about": "One dose and purge of the precursor on the clean face at 400 °C, in rev-vdW-DF2's simulation.", "gases_given_off_less_taken_up_per_nm2": {"H2(g)": 8.2, "Ru(C6H6)(chd)(g)": -2.6, "C6H6(g)": 2.2}, "left_on_each_nm2": {"CCHCHCC*": 3.5, "C*": 0.52, "Al*": 0.15}, "one_of_its_routes": "Ru(C6H6)(chd)(g) → Ru(s) + C6H6(g) + 6/5 CCHCHCC* + 14/5 H2(g)", "steps": [{"step": "Ru(C6H6)(chd)(g) → Ru(C6H6)(chd)*", "values": "as above"}, {"step": "Ru(C6H6)(chd)* → Ru(cyclo[CCHCHCHCHCH])(chd)* + H*", "values": "as above"}, {"step": "Ru(cyclo[CCHCHCHCHCH])(chd)* → Ru(chd)* + cyclo[CCHCHCHCHCH]*", "values": "as above"}, {"step": "Ru(chd)* → Ru(cyclo[CH2CHCHCHCHCH])* + H*", "values": "as above"}, {"step": "Ru(cyclo[CH2CHCHCHCHCH])* → Ru* + cyclo[CH2CHCHCHCHCH]*", "values": "as above"}, {"step": "cyclo[CH2CHCHCHCHCH]* → C6H6* + H*", "values": "as above"}, {"step": "C6H6* → C6H6(g)", "values": "as above"}, {"step": "cyclo[CCHCHCHCHCH]* → CHCHCHCHCHC*", "rev-vdW-DF2": [-0.06, 0.58, 7.5, 8.5, 9.2], "r²SCAN+rVV10": [-0.21, 0.48, 8.6, 9.4, 10.0], "optB88-vdW": [-0.02, 0.6, 7.2, 8.3, 9.0], "RPBE": [-0.17, 0.57, 7.6, 8.6, 9.3], "bonds_at_the_saddle": "C–C 2.13 Å", "log10_prefactor": 13.6}, {"step": "CHCHCHCHCHC* → CCHCHCHCHC* + H*", "rev-vdW-DF2": [-0.31, 0.43, 10.3, 10.9, 11.3], "r²SCAN+rVV10": [-0.45, 0.38, 10.9, 11.4, 11.8], "optB88-vdW": [-0.24, 0.51, 9.5, 10.3, 10.8], "RPBE": [-0.28, 0.45, 10.1, 10.7, 11.2], "bonds_at_the_saddle": "C–H 1.46 Å", "log10_prefactor": 14.7}, {"step": "CCHCHCHCHC* → CCHCHCCHC* + H*", "rev-vdW-DF2": [0.08, 0.74, 6.7, 7.9, 8.7], "r²SCAN+rVV10": [0.05, 0.84, 5.6, 7.0, 7.9], "optB88-vdW": [0.08, 0.69, 7.2, 8.3, 9.1], "RPBE": [0.22, 0.84, 5.6, 7.0, 7.9], "bonds_at_the_saddle": "C–H 1.59 Å", "log10_prefactor": 14.4}, {"step": "CCHCHCCHC* → CCHCHC* + CHC*", "rev-vdW-DF2": [-0.06, 1.15, 1.8, 3.9, 5.4], "r²SCAN+rVV10": [-0.1, 1.24, 0.9, 3.1, 4.7], "optB88-vdW": [-0.1, 1.12, 2.2, 4.2, 5.6], "RPBE": [-0.12, 1.07, 2.7, 4.6, 5.9], "bonds_at_the_saddle": "C–C 1.95 Å", "log10_prefactor": 14.0}, {"step": "CHC* → C2* + H*", "times": "3/5", "rev-vdW-DF2": [0.3, 1.2, 2.0, 4.0, 5.5], "r²SCAN+rVV10": [0.21, 1.2, 2.0, 4.0, 5.5], "optB88-vdW": [0.31, 1.24, 1.6, 3.7, 5.2], "RPBE": [0.38, 1.21, 2.0, 4.0, 5.5], "bonds_at_the_saddle": "C–H 1.50 Å", "log10_prefactor": 14.6}, {"step": "2 CHC* → CCHCHC*", "times": "1/5", "values": "as above"}, {"step": "C2* → 2 C*", "times": "3/5", "rev-vdW-DF2": [-0.73, 1.11, 1.5, 3.5, 4.9], "r²SCAN+rVV10": [-0.88, 1.13, 3.4, 4.8], "optB88-vdW": [-0.63, 1.2, 0.5, 2.7, 4.2], "RPBE": [-0.8, 1.32, -0.7, 1.7, 3.4], "bonds_at_the_saddle": "C–C 1.94 Å", "log10_prefactor": 13.3}, {"step": "CCHCHC* + C* → CCHCHCC*", "times": "6/5", "values": "as above"}, {"step": "2 H* → H2*, with no saddle by assumption", "times": "14/5", "note": "Many starts of H2* fell apart as they relaxed on the learned potential PET-MAD, so the simulation lets it split and rejoin with no saddle, beside any path that has one. DFT didn't test that.", "reaction_energy_eV": {"rev-vdW-DF2": 0.52, "r²SCAN+rVV10": 0.66, "optB88-vdW": 0.5, "RPBE": 0.49}}, {"step": "H2* → H2(g)", "times": "14/5", "rev-vdW-DF2": [0.78, 0.78, 6.4, 7.8, 8.7], "r²SCAN+rVV10": [0.94, 0.94, 4.7, 6.4, 7.5], "optB88-vdW": [0.69, 0.69, 7.4, 8.6, 9.4], "RPBE": [0.56, 0.56, 8.7, 9.7, 10.4], "log10_prefactor": 14.7}, {"step": "Ru* → Ru(s)", "values": "as above"}]}, "by_thermodynamics": {"about": "Each reactant's most favourable overall reaction by itself or with the film, whatever its rate, among the calculated solids and this network's gases, by rev-vdW-DF2's free energy at 300 °C.", "Ru(C6H6)(chd)": {"reaction": "Ru(C6H6)(chd)(g) → Ru(s) + 17/2 C(s) + 7/2 CH4(g)", "electronic energy, and free energy at 200, 300 and 400 °C with each gas at 1 bar, in eV": {"rev-vdW-DF2": [-5.39, -7.0, -7.3, -7.58], "r²SCAN+rVV10": [-5.57, -7.17, -7.47, -7.75], "optB88-vdW": [-5.54, -7.15, -7.45, -7.73], "RPBE": [-4.44, -6.05, -6.35, -6.63]}, "agreement": "The functionals agree on the sign at 300 °C, where they differ by up to 1.12 eV, or 16% of its mean size."}, "Al(CH3)3": {"reaction": "2 RuAl(s) + Al(CH3)3(g) → Ru2Al3(s) + 3/4 C(s) + 9/4 CH4(g)", "electronic energy, and free energy at 200, 300 and 400 °C with each gas at 1 bar, in eV": {"rev-vdW-DF2": [-2.11, -2.4, -2.47, -2.52], "r²SCAN+rVV10": [-2.29, -2.58, -2.64, -2.7], "optB88-vdW": [-1.95, -2.24, -2.3, -2.36], "RPBE": [-1.98, -2.27, -2.34, -2.4]}, "agreement": "The functionals agree on the sign at 300 °C, where they differ by up to 0.34 eV, or 14% of its mean size."}}, "decomposition_in_the_gas": {"method": "Single points in Gaussian bases in our DFT code, on PBE0-D3(BJ) structures, for the single steps that a search with the learned potential OrbMol-v2 found likeliest. Saddles have transition-state theory's rates, and bonds that break without one a ceiling, from rejoining at every collision. The rates are for 10 Pa of the vapour in 100 Pa of N2, and are forward ones alone, so less is lost where the products rejoin. Surfaces, chains and routes of several steps aren't counted, and can be far faster. Against 5 measured rates of silanes' and aluminium alkyls' eliminations at high pressure, the rates were off by a mean factor of 18.1 in ωB97M-V, 19.8 in PBE0-D3(BJ) and 86.0 in r²SCAN-D4. As free-energy barriers, in ωB97M-V, 8 differences between them of over 0.2 eV (0.68 on average) were 29% off, and 100% had the right sign. So ωB97M-V missed our pass mark (tenfold, with differences under 50% off and 85% right in sign). No transition metal's rate was checked, nor the slowing at low pressure. These rates aren't in the simulation.", "Ru(C6H6)(chd)": {"fastest_at_400_°C": "Ru(C6H6)(chd) → Ru(chd) + C6H6", "doubts": ["A cyclic diene can pass its hydrogens to the metal and on to another ligand, or lose them as H2, in several steps, which the total lacks.", "Some of these results are doubtful; see the notes after them."], "log10 of a ceiling on the calculated channels' forward rate per second at 200, 300 and 400 °C": {"ωB97M-V": [-14.0, -8.3, -4.3], "PBE0-D3(BJ)": [-14.0, -8.3, -4.3], "r²SCAN-D4": [-15.0, -9.1, -5.0], "ωB97M(2)": [-20.2, -13.4, -8.6], "CCSD(T)": [-17.6, -11.3, -6.8]}, "notes_on_the_results": {"doubts": ["ωB97M-V's energy of Ru(C6H6)(chd) → Ru(chd) + C6H6 is 33 kJ/mol below CCSD(T)'s 338 (both electronic), so the main value is unsure.", "The energy of Ru(C6H6)(chd) → Ru(chd) + C6H6 by ωB97M(2) lies 47 kJ/mol outside the other functionals' 305 to 314 (all electronic). Either side may be wrong."]}}, "Al(CH3)3": {"fastest_at_400_°C": "Al(CH3)3 → Al(CH3)2 + CH3", "log10 of a ceiling on the calculated channels' forward rate per second at 200, 300 and 400 °C": {"ωB97M-V": [-21.6, -14.8, -9.9], "PBE0-D3(BJ)": [-18.9, -12.6, -8.1], "r²SCAN-D4": [-17.6, -11.4, -7.1], "ωB97M(2)": [-21.1, -14.3, -9.6], "CCSD(T)": [-20.3, -13.7, -9.0]}}}}, "simulated_growth": {"about": "Simulated every 25 °C. Growth is the metal's atoms a nm² in the last cycle, and counts from 0.15. It's unlimited, as in chemical vapour deposition, if it's over 30 or if a dose of the precursor by itself still deposits over a quarter as much after 200 to 1,900 s of it, on the shared steps, which lack any traps or routes that this cycle's add. That deposit may then still be changing, by tenfold or more. What one reactant deposits otherwise is named at about that share, and etching is a net loss of the metal. Such rates assume an endless supply of gas. Self-limited growth needn't be saturated, since the cycle may clear the residues that stop a reactant by itself. A window is where growth is self-limited, the metal's share of the deposit is within 9 at.% of the film's, the precursor doesn't go on depositing with its residues, and no foreign solid is named. One is named only if it's favoured at the end of every dose (in unlimited growth, of the precursor's), among the elements and the incomplete set of compounds, nearly all binary, that were calculated. The face also has to hold over one atom a nm² of each of its foreign elements, even if only in whole ligands, so a solid may be favoured within a window too. Of several, the one that gains most for each of its atoms is named, though another may be more stable. All four functionals put every checked deposition from a halide, a carbonyl or RuO4 too far uphill, by about half of its enthalpy's mean size, so a lack of growth, or etching, may be false even where they agree.", "doubt": "The precursor's carbon has no sink in the model's main runs, so any that stays shuts the face, and limits the growth by assumption. A lack of deposition by the precursor alone, or a window's upper end, is therefore no sign that it's stable. In the other limit, if its carbon can also become graphite with no barrier, which may be too easy, the precursor alone first goes on depositing at 250 °C in rev-vdW-DF2. Only bare C atoms and chains become graphite, so any other fragments can jam the face, and delay that by over 100 K.", "rev-vdW-DF2": {"outcomes": {"50 to 650 °C": "no growth of RuAl, with solid C favoured"}, "°C": [100, 150, 200, 250, 300, 350, 400], "Ru in a cycle": [0, 0, 0, 0, 0, 0, 0], "Al in a cycle": [0, 0, 0, 0, 0, 0, 0], "Ru from the precursor alone, with no sink for its carbon": [0, 0.02, 0, 0, 0, 0, 0], "Ru from the precursor alone, if its residues can form solids, and its carbon graphite, with no barrier": [0, 0.02, 0, 3.4, 20, 670, 4600], "C left in broken ligands by its first dose": [9.6, 9.6, 15, 20, 20, 20, 18], "at_400_°C_where_the_cycles_give_no_growth": {"left_on_each_nm2": {"Al(CH3)*": 7.8, "CCHCHCHC*": 4.1, "CCHCHCC*": 0.55, "Al*": 0.15}, "most_limiting_step": "Al(CH3)* + H* → Al* + CH4*, in the dose and purge of Al(CH3)3. Its barrier on the bare face is 1.70 eV. Made ten times faster both ways, it raises the growth a few cycles later from 8.5e-08 to 6.8e-07, the most of 15 tried that pile up no residue. Over the last 20 of 200 more cycles the mean growth is 1.2e-07 with that haste, and 4.3e-08 without."}}, "r²SCAN+rVV10": {"outcomes": {"50 to 650 °C": "no growth of RuAl, with solid C favoured"}, "°C": [100, 150, 200, 250, 300, 350, 400], "Ru in a cycle": [0, 0, 0, 0, 0, 0, 0], "Al in a cycle": [0, 0, 0, 0, 0, 0, 0], "Ru from the precursor alone, with no sink for its carbon": [0, 0.0062, 0.015, 0, 0, 0, 0], "Ru from the precursor alone, if its residues can form solids, and its carbon graphite, with no barrier": [0, 0.0062, 0.3, 2.5, 4.2, 220, 1700], "C left in broken ligands by its first dose": [9.6, 9.6, 11, 18, 20, 20, 20], "at_400_°C_where_the_cycles_give_no_growth": {"left_on_each_nm2": {"Al(CH3)*": 5.2, "CCHCHCHC*": 4.2, "CCHCHCC*": 0.25}, "most_limiting_step": "Al(CH3)* + H* → Al* + CH4*, in the dose and purge of Al(CH3)3. Its barrier on the bare face is 1.89 eV. Made ten times faster both ways, it raises the growth a few cycles later from 4.6e-08 to 3.9e-07, the most of 4 tried that pile up no residue. Over the last 20 of 200 more cycles the mean growth is 6.9e-08 with that haste, and 2e-08 without."}}, "optB88-vdW": {"outcomes": {"50 to 650 °C": "no growth of RuAl, with solid C favoured"}, "°C": [100, 150, 200, 250, 300, 350, 400], "Ru in a cycle": [0, 0, 0, 0, 0, 0, 0], "Al in a cycle": [0, 0, 0, 0, 0, 0, 0], "Ru from the precursor alone, with no sink for its carbon": [0, 0.02, 0, 0, 0, 0, 0], "Ru from the precursor alone, if its residues can form solids, and its carbon graphite, with no barrier": [0, 0.02, 0, 0, 4.4, 140, 2000], "C left in broken ligands by its first dose": [9.6, 9.6, 14, 20, 21, 21, 18], "at_400_°C_where_the_cycles_give_no_growth": {"left_on_each_nm2": {"Al(CH3)*": 7.9, "CCHCHCHC*": 4.1, "CCHCHCC*": 0.53, "Al*": 0.14}, "most_limiting_step": "Al(CH3)* + H* → Al* + CH4*, in the dose and purge of Al(CH3)3. Its barrier on the bare face is 1.75 eV. Made ten times faster both ways, it raises the growth a few cycles later from 2.8e-08 to 2.6e-07, the most of 15 tried that pile up no residue. Over the last 20 of 200 more cycles the mean growth is 1.1e-07 with that haste, and 1.6e-08 without."}}, "RPBE": {"outcomes": {"50 to 625 °C": "no growth of RuAl, with solid C favoured", "650 °C": "the cycles deposit an excess of the co-reactant's metal, with solid C favoured; the co-reactant by itself, from the clean face, goes on depositing its own metal"}, "°C": [100, 150, 200, 250, 300, 350, 400], "Ru in a cycle": [0, 0, 0, 0, 0, 0, 0], "Al in a cycle": [0, 0, 0, 0, 0, 0, 0], "Ru from the precursor alone, with no sink for its carbon": [0, 0, 0, 0, 0, 0, 0], "Ru from the precursor alone, if its residues can form solids, and its carbon graphite, with no barrier": [0, 0, 0, 0, 0, 0, 0], "still_changing_in_the_last_cycle": "650 °C", "C left in broken ligands by its first dose": [0, 0, 0, 0, 0, 0, 0], "at_400_°C_where_the_cycles_give_no_growth": {"left_on_each_nm2": {"Al(CH3)*": 5.9, "Al*": 4.2, "CCHCHCHC*": 2.8, "CCHCHCC*": 1.7}}}, "rev-vdW-DF2, if every adsorbate crowds every other": {"50 to 650 °C": "no growth of RuAl, with solid C favoured"}}, "one_simulated_cycle": {"about": "Cycle 100 of rev-vdW-DF2's simulation at 400 °C, on each nm². Only the largest amounts are given.", "doses": [{"dose": "Ru(C6H6)(chd)", "gases_given_off_less_taken_up": {}, "left_after_its_purge": {"Al(CH3)*": 7.8, "CCHCHCHC*": 4.1, "CCHCHCC*": 0.55, "Al*": 0.15}, "change_in_solids": {}}, {"dose": "Al(CH3)3", "gases_given_off_less_taken_up": {}, "left_after_its_purge": {"Al(CH3)*": 7.8, "CCHCHCHC*": 4.1, "CCHCHCC*": 0.55, "Al*": 0.15}, "change_in_solids": {}}]}, "simulated_window_up_to_400_°C": {"rev-vdW-DF2": "none", "r²SCAN+rVV10": "none", "optB88-vdW": "none", "RPBE": "none", "agreement": "No functional has one.", "rev-vdW-DF2, if every adsorbate crowds every other": "none"}}